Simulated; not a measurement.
{"formula": "PbB4O7", "space_group": "Pmn2_1", "property": "point defect", "of": {"defect": "Si on B's site", "site": ["B", "4b", 0.1221, 0.6741, 0.4926]}, "method": {"name": "DD-RSH-CAM supercell at one k-point, with the atoms held where r²SCAN left them after a search in PBEsol, and corrected for its size", "program": "VASP 6.6.1, with our DFT code for the band gap and the permittivities, and pydefect 0.10.1 for the correction", "known_error": "Seventeen donors' levels were 0.19 eV from measured ones on average, but the six deeper than 0.1 eV were 0.4 off and the worst 1.7."}, "notes": ["Only the nearest neighbours are listed, so longer bonds may be left out.", "In our tests on nine oxides of Zn, Cd or main-group metals, DD-RSH-CAM's gap was always wider than the measured one, by 0.7 eV on average. So this gap may be too wide, and levels may lie nearer one edge or both than is given.", "The remaining notes are on the crystal's structure and ground state.", "The gap in r²SCAN is typically 20 to 30% too narrow, by our tests.", "With spin–orbit coupling a gap in r²SCAN is usually too narrow, so it needn't be nearer the real one than the gap without."], "structure": {"cell": {"a": 10.858, "b": 4.46, "c": 4.249}, "sites": [["Pb", "2a", 0, 0.1962, 0], ["B", "4b", 0.1221, 0.6741, 0.4926], ["B", "4b", 0.2485, 0.8233, 0.9653], ["O", "2a", 0, 0.7641, 0.3852], ["O", "4b", 0.1367, 0.7304, 0.8245], ["O", "4b", 0.1446, 0.3609, 0.419], ["O", "4b", 0.2194, 0.872, 0.3197]], "relaxed_in": "r²SCAN", "starting_structure": "a measured one from the Crystallography Open Database"}, "values": {"host_band_gap_eV": 6.88, "stable_charges": [1, 0], "further_charges_may_be_stable": true, "transition_levels": [{"charges": "+1/0", "above_valence_band_eV": 6.44, "below_conduction_band_eV": 0.43}]}, "ground_state": {"method": "r²SCAN", "program": "our DFT code", "energy_above_hull_meV_per_atom": 0, "magnetic_order": "none"}, "notes_on_the_results": {"notes": ["Charges from +1 to −1 were calculated, in a supercell of 120 atoms whose images lie 9.6 Å apart. There, at one mean-value k-point, away from Γ, VASP relaxed ten defect structures with PBEsol, and then, with r²SCAN, the best at each charge that the defect held. A relaxation stops, often at its first step in the second functional, once it is predicted to gain under 4 meV more in the first or 8 meV in the second, and that gain is counted. One that runs out of steps may have up to 50 meV left. The size correction (after Kumagai and Oba) uses a static permittivity of 12 to 22 by axis. Of two sites it is on the one that is lowest at a charge of +1, by 0.29 eV in PBEsol. Its other charges were started only there, and on another site its levels may differ.", "VASP then ran DD-RSH-CAM on three of the defect's structures and on the perfect cell, with the atoms held. Those are the states that were stable in r²SCAN or might become so, and the hybrid hasn't tested any other charge. The valence-band top is the perfect cell's highest level, moved by r²SCAN's step from its k-point to the true top, and the gap of 6.9 eV is DD-RSH-CAM's by our DFT code. These values leave out spin–orbit coupling, which narrows the ground state's gap by 0.58 eV. DD-RSH-CAM's share of exact exchange falls from 100% at short range to 27% at long range, which is the inverse of the crystal's electronic permittivity, and is half way between at 0.3 Å.", "As the Fermi level rises through the gap, the defect's charge goes from +1 to 0. (+1/0) lies 6.44 eV above the valence-band top and 0.43 eV below the conduction-band bottom. No negative state was found to be stable in the gap (but no starting structure put a second electron into the first one's distortion).", "Counting from the valence-band top, the study from r²SCAN's energies, in HSE06's gap of 5.6 eV, has (+1/0) at 4.98 eV. That puts (+1/0) 0.65 eV below HSE06's conduction-band bottom. That study's energy at a charge of 0 isn't plain r²SCAN's, whose self-interaction tends to spread a carrier. The trapped electron's energy is taken from its orbital, as calculated in the same structure without that carrier. Not all of that study's levels are settled.", "At a charge of +1, it has 4 O at 1.59 to 1.65 Å, where B had 4 O at 1.44 to 1.56 Å. At a charge of 0, with one unpaired electron and 46% of the atoms' spin on one Pb, it has 4 O at 1.61 to 1.78 Å, where B had 4 O at 1.44 to 1.56 Å.", "With self-interaction taken out, the study in r²SCAN traps an electron 0.65 eV from the conduction-band bottom, at a charge of 0. Methods can differ by half an eV or more on such a carrier, even on one structure."]}, "run_times": {"this_property": ["Our DFT code, r²SCAN DFPT permittivity and Born charges with their ground state (24 atoms, 60 k-points, further k-points of its own for the field's response): 13 s on 16 vCPUs (AMD EPYC).", "Our DFT code, RPA@r²SCAN dielectric matrix at one q-point with its ground state (24 atoms, 4 k-points, 858 empty bands, 150 eV screening cutoff): 24 s on 16 vCPUs (Intel Xeon).", "Our DFT code, DD-RSH-CAM single point (24 atoms, 36 k-points): 37 s on 16 vCPUs (Intel Xeon).", "Our DFT code, DD-RSH-CAM's screened stand-in single point with band energies (24 atoms, 36 k-points, bands at 3 k-points): 79 s on 16 vCPUs (Intel Xeon).", "Our DFT code, r²SCAN single point (24 atoms, 60 k-points): 11 s on 4 vCPUs (AMD EPYC).", "Our DFT code, HSE06 single point with band energies (24 atoms, 36 k-points, bands at 3 k-points): 42 s on 16 vCPUs (AMD EPYC).", "Our DFT code, r²SCAN single point with band energies (24 atoms, 147 k-points, bands at 4 k-points): 23 s on 4 vCPUs (Intel Xeon).", "Our DFT code, r²SCAN DFPT Γ-point phonons, permittivity and Born charges with their ground state (24 atoms, 60 k-points, further k-points of its own for the field's response): 50 s on 16 vCPUs (AMD EPYC).", "pydefect, finite-size charge corrections, 16 runs: 1 to 3 s each on 4 vCPUs (AMD EPYC), summing to 30 s.", "Its runs, timed or not, include those on the perfect crystal, and the semilocal search for the defect's structures."]}}